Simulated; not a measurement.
{"formula": "Cs3K2CeF9", "space_group": "P-3m1", "property": "refractive index and optical absorption", "method": {"name": "r²SCAN by independent particles, moved to HSE06's gap, without excitons, local fields, phonons or spin–orbit coupling", "program": "dft", "known_error": "In our tests on 54 crystals with direct gaps over 1.2 eV, it missed the refractive index measured below the gap by 3% on average, while Abbe numbers were about a quarter too high, and absorption near the edge was often only half the measured."}, "notes": ["The onsets share the error of HSE06's gap. In our three tests on gaps that end in an empty f level, HSE06 without spin–orbit coupling lay 0 to 1.1 eV above the measured optical gap.", "The remaining notes are on the crystal's structure and ground state.", "The gap of a halide in r²SCAN is typically 25 to 35% too narrow, by our tests."], "caution": "Some of these results are doubtful; see the notes after them.", "structure": {"cell": {"a": 6.806, "c": 8.594}, "sites": [["Cs", "1a", 0, 0, 0], ["Cs", "2d", "1/3", "2/3", 0.2445], ["K", "2d", "1/3", "2/3", 0.8173], ["Ce", "1b", 0, 0, 0.5], ["F", "3e", 0.5, 0, 0], ["F", "6i", 0.1465, 0.8535, 0.6512]], "relaxed_in": "r²SCAN", "starting_structure": "a calculated one from the Alexandria database"}, "values": {"refractive_index_at_long_wavelengths": 1.47, "electronic_permittivity": 2.15, "refractive_index_at_589_nm": 1.48, "refractive_index_at_589_nm_by_polarisation": {"across c": 1.47, "along c": 1.49}, "birefringence_at_long_wavelengths": 0.014, "birefringence_at_589_nm": 0.015, "abbe_number": 57, "onset_of_direct_absorption_at_1_per_μm_eV": 4.29, "onset_above_band_gap_eV": 0.68, "onset_of_direct_absorption_at_10_per_μm_eV": 6.11, "direct_absorption_at_589_nm_per_μm": 0, "efficiency_of_an_ideal_solar_cell_0.5_μm_thick_by_direct_absorption_percent": 0.2}, "ground_state": {"method": "r²SCAN", "program": "dft", "energy_above_hull_meV_per_atom": 39, "magnetic_order": "none"}, "notes_on_the_results": {"notes": ["Every transition is moved up by 1.92 eV, which makes the least direct gap 3.60 eV, as in HSE06. That is also its band gap.", "The transition across r²SCAN's least direct gap, at A, is forbidden or nearly so: its Kane energy 2|p|²/m is under 0.01 eV. No transition at that point up to 3.0 eV higher has a mean Kane energy of 1 eV.", "Direct absorption that is under 1 per μm, but can still matter in a thick piece, begins at the least direct gap of 3.60 eV.", "The polarisations' onsets lie close together: their spread, from where one reaches 1 per μm to where all do, is 0.01 eV.", "Up to 11 eV, the mean ε₂, smoothed by 0.1 eV, has 5 peaks, of which the lowest in energy and the most prominent are 0.15 at 4.5 eV, 0.91 at 6.2 eV, 1.8 at 7.2 eV and 1.8 at 8.2 eV.", "The shift exceeds the gap that it corrects, so the strength of the absorption near the edge is uncertain. r²SCAN misplaces the f levels of Ce, so the transitions from or to them are unreliable.", "Spin–orbit coupling, which is left out, narrows the band gap by 0.08 eV, and may move the onsets by as much."]}, "run_times": {"this_property": ["HSE06 single point with band energies (15 atoms, 36 k-points, bands at 3 k-points): 96 s on 16 vCPUs (Intel Xeon).", "r²SCAN single point with independent-particle optics (15 atoms, 4×4×4 k-mesh, 137 bands, k·p interpolation between the k-points): 80 s on 4 vCPUs (Intel Xeon).", "r²SCAN single point with independent-particle optics (15 atoms, 4×4×4 k-mesh, 1 k-point for the optics, 38 empty bands): 38 s on 4 vCPUs (Intel Xeon).", "Together these used 33 vCPU-minutes."]}}